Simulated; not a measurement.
{"material": "amorphous SiO₂/largely crystalline HfO₂ with an oxide layer of 75% U and 25% Yb", "family": "dipole layers between amorphous silica and largely crystalline hafnia", "design": {"dopant": "U", "codopant": "Yb", "share": 25}, "added_cations_1e14_per_cm2": {"U": 5.44, "Yb": 1.81}, "method": "Learned potentials made this structure. NEP89 quenched the two films, and PET-MAD relaxed them, and then, with every mass set to 25 u, melted the middle of the stack at 5000 K, held it at 3200 K for 4.5 ps, cooled it to 1400 K in 9 ps and then to 100 K, and relaxed it. r²SCAN in VASP at 420 eV (PAW, Γ point, dipole correction) then relaxed it for up to 12 steps, towards 0.12 eV/Å. Atoms tagged 0 stayed where the potentials put them, and those tagged 2 moved as one body. A threshold shift is the vacuum step of a blank, which is the same stack with a layer of HfO₂, less this stack's. The learned potential is poor for open 4f shells, so it melted Lu in place of Yb, and only the DFT relaxation tells the two apart. There Yb is trivalent, with its 4f electrons held in the core, so their levels are left out of the gap. Our DFT code has no PAW file of Eu, Gd or Yb with 4f in the core, so VASP calculated these cells. The undoped ones are our DFT code's.", "check_against_measurements": "This method missed its check: for six elements, differences between mean shifts were 0.32 V off, where 0.25 was allowed and predicting no change gives 0.44. That supports a large change's direction, and not its size. The other quantities are unchecked. No measured shift was compared for U. No measured shift was compared for Yb.", "limits": "There is no silicon channel, gate metal or fixed charge, and the layer was put at the interface by hand. The potentials have no explicit long-range electrostatics. PET-MAD's energies favour large dipoles more than r²SCAN's do, so it probably exaggerates differences between layers. The slab's free faces can set its gap. The melt's height is fixed by an assumed volume for each oxide, which the added thickness mostly repeats.", "note": "This is one small glass. Its step scatters from glass to glass by 0.6 to 1.2 V, depending on the layer, so only the mean of many is a prediction. A state's shares are of its weight inside VASP's PAW spheres, and another division would give other shares.", "zero_of_the_shifts": "The blank only adds HfO₂ to HfO₂, which should shift nothing, yet its vacuum step lies 0.26 ± 0.05 V from that of the stack with no layer, for an unknown cause. So the zero of these shifts is unsure by about that much, and those from the blank were mostly more negative than the measured ones. This layer's mean shift is negative from the blank and positive from the stack with no layer, so the calculation doesn't show which way it moves a threshold.", "threshold_shift_of_all_cells_V": {"mean": -0.079, "standard_error": 0.065, "cells": 127, "mean_from_the_stack_with_no_layer": 0.186}, "r2SCAN": {"vacuum_step_hafnia_less_silica_eV": -1.893, "slab_gap_eV": 1.361, "highest_filled_state_shares": {"Si": 0.01, "O": 0.97, "Hf": 0.0, "U": 0.0, "Yb": 0.02}, "lowest_empty_state_shares": {"Si": 0.0, "O": 0.04, "Hf": 0.01, "U": 0.96, "Yb": 0.0}, "threshold_shift_V": -0.249, "largest_force_left_eV_per_angstrom": 0.153, "dopants": {"U": {"effective_coordination_number": 4.12, "oxygen_bond_angstrom": 2.001, "share_of_its_oxygens_on_Si": 0.18, "share_of_its_oxygens_on_Hf": 0.68}, "Yb": {"effective_coordination_number": 5.29, "oxygen_bond_angstrom": 2.177, "share_of_its_oxygens_on_Si": 0.36, "share_of_its_oxygens_on_Hf": 0.45}}, "Si_O_Si_bridges": 41, "oxygens_on_one_Si": 14, "O_O_bonds": 0}, "structure_from_the_learned_potentials": {"cell_angstrom": [10.5, 10.5, 30.0], "elements": "Si Si O O O Si O Si Si O O Si O O Si O O O O O O Si O O Si Si Si Si O O O Si O O O O Si O Si O O O O O Si O O O Si O O Si O Si O O Si O O O Si O Si O O O O O Si O Si O Hf O Hf O O O O O O O O O Hf Hf Hf Hf O O O O O O O Hf Hf Hf O O O O O Hf Hf O O O O Hf O Hf O O O Hf O Hf Hf O Hf O O Hf O O O O Hf Hf Hf O Hf O O O O O Hf O Hf O O O U O O Yb U U O O O U U O O O U O O O O O O O Yb O O O O O O", "tags": "11010011101110000100101101000010011000100000001101111100010111110011101111111111112121212122211211222122222122221212212212121221212111212111122211111111111111111111111111111", "positions_angstrom": [[9.987, 6.811, 11.523], [5.797, 7.6, 9.418], [6.332, 1.3, 5.091], [3.068, 9.94, 12.564], [5.314, 8.679, 8.298], [4.929, 1.329, 5.944], [3.38, 3.152, 15.116], [8.061, 4.788, 10.284], [8.375, 6.663, 14.241], [9.841, 3.925, 6.818], [6.853, 5.727, 10.843], [6.761, 1.331, 13.695], [9.491, 3.726, 13.439], [1.359, 10.039, 5.337], [8.41, 9.022, 7.285], [3.289, 8.158, 5.518], [5.456, 6.79, 6.314], [9.353, 5.761, 10.44], [3.045, 9.826, 7.53], [9.927, 9.384, 6.856], [4.549, 6.662, 9.9], [8.284, 3.799, 7.279], [2.303, 4.154, 12.794], [7.351, 5.434, 13.984], [10.483, 0.13, 5.982], [10.179, 9.758, 11.0], [7.74, 1.018, 5.865], [6.879, 6.454, 7.008], [4.402, 2.863, 6.024], [0.426, 1.409, 6.853], [5.614, 0.859, 12.689], [3.821, 6.833, 6.297], [3.861, 0.31, 5.254], [9.956, 4.247, 17.312], [5.669, 7.448, 12.932], [8.003, 7.577, 6.68], [0.567, 2.962, 7.244], [3.082, 6.84, 7.775], [0.628, 1.827, 10.106], [7.867, 2.301, 6.852], [8.279, 9.181, 8.877], [9.19, 0.723, 5.111], [6.716, 6.516, 8.628], [3.444, 5.372, 5.67], [4.472, 10.071, 8.304], [1.948, 3.514, 6.67], [1.947, 5.502, 16.83], [4.182, 0.088, 9.779], [2.856, 9.693, 5.9], [9.052, 7.1, 12.821], [7.91, 3.582, 11.358], [3.463, 5.804, 9.017], [6.456, 8.529, 10.555], [8.967, 2.76, 12.255], [8.104, 3.951, 8.871], [0.556, 2.949, 8.862], [3.469, 4.04, 6.62], [0.064, 0.312, 9.775], [7.447, 10.14, 6.647], [8.192, 1.528, 12.916], [2.107, 3.155, 14.091], [2.055, 1.509, 10.913], [2.241, 5.491, 11.848], [10.467, 8.169, 10.757], [3.98, 4.497, 8.125], [5.157, 0.792, 7.478], [2.462, 5.273, 10.2], [6.859, 0.711, 9.983], [1.949, 0.582, 12.316], [7.414, 4.981, 6.584], [7.487, 9.772, 10.185], [8.61, 9.823, 11.345], [4.346, 1.658, 20.599], [3.809, 10.234, 20.255], [9.593, 4.103, 19.461], [4.073, 3.996, 19.892], [6.387, 2.782, 14.354], [1.926, 1.655, 13.52], [6.723, 9.747, 17.774], [4.682, 5.395, 14.323], [9.526, 7.946, 21.205], [6.222, 5.402, 20.004], [2.44, 9.594, 24.901], [2.437, 1.963, 17.55], [2.438, 2.91, 23.375], [6.579, 9.207, 15.886], [5.938, 8.159, 23.381], [3.834, 8.322, 13.429], [4.188, 6.755, 22.895], [7.648, 8.333, 19.565], [9.44, 9.59, 24.906], [7.688, 9.277, 23.088], [2.438, 1.534, 24.848], [5.96, 2.8, 21.332], [6.844, 4.062, 16.791], [4.19, 0.244, 24.473], [5.262, 3.948, 15.484], [5.769, 9.283, 19.51], [2.439, 6.784, 24.85], [0.689, 9.277, 23.085], [0.692, 6.756, 22.894], [6.279, 0.282, 20.687], [0.688, 4.027, 23.082], [5.939, 2.911, 23.375], [7.69, 0.243, 24.474], [2.436, 4.342, 24.902], [7.687, 6.757, 22.895], [9.491, 2.675, 21.244], [4.188, 1.506, 22.891], [7.689, 5.494, 24.474], [0.691, 1.505, 22.89], [9.439, 2.91, 23.375], [9.144, 0.264, 20.447], [5.94, 4.338, 24.904], [1.977, 8.261, 17.236], [4.188, 5.494, 24.476], [7.69, 1.506, 22.891], [5.899, 3.786, 18.611], [0.69, 5.493, 24.473], [9.439, 6.781, 24.848], [0.676, 1.489, 20.666], [4.189, 4.028, 23.087], [7.797, 3.068, 19.253], [9.439, 8.16, 23.379], [2.378, 5.346, 21.411], [4.192, 9.28, 23.084], [9.439, 1.53, 24.844], [8.742, 6.016, 18.857], [2.44, 8.16, 23.378], [7.811, 6.614, 20.63], [0.69, 0.244, 24.471], [2.447, 2.249, 21.177], [7.612, 1.748, 20.781], [5.086, 3.852, 11.765], [5.938, 9.588, 24.909], [0.636, 7.756, 19.241], [9.44, 4.34, 24.902], [1.032, 10.281, 19.588], [2.534, 8.856, 19.427], [4.727, 8.97, 15.162], [0.692, 6.465, 20.836], [5.94, 1.528, 24.842], [7.69, 4.028, 23.085], [5.936, 6.779, 24.85], [5.557, 5.558, 12.468], [3.365, 6.57, 12.292], [0.538, 10.278, 12.268], [5.194, 1.541, 10.832], [2.09, 3.674, 17.26], [3.611, 7.478, 16.673], [5.262, 1.953, 18.856], [8.932, 2.086, 15.831], [3.484, 6.77, 19.141], [4.164, 5.795, 20.77], [9.037, 3.834, 15.479], [0.796, 6.102, 12.108], [10.197, 2.434, 11.278], [5.345, 6.883, 16.688], [9.513, 9.227, 19.233], [9.454, 5.926, 15.331], [9.437, 5.335, 21.142], [4.225, 8.936, 18.204], [2.329, 7.967, 21.232], [0.467, 2.624, 19.114], [9.512, 8.56, 17.479], [2.702, 7.494, 14.791], [10.42, 6.456, 17.512], [0.831, 5.225, 19.214], [4.287, 4.178, 17.296], [7.82, 7.917, 15.061], [0.949, 3.502, 15.199], [5.765, 7.764, 21.084], [6.984, 0.281, 14.892]]}, "structure_after_r2SCAN": {"cell_angstrom": [10.5, 10.5, 30.0], "elements": "Si Si O O O Si O Si Si O O Si O O Si O O O O O O Si O O Si Si Si Si O O O Si O O O O Si O Si O O O O O Si O O O Si O O Si O Si O O Si O O O Si O Si O O O O O Si O Si O Hf O Hf O O O O O O O O O Hf Hf Hf Hf O O O O O O O Hf Hf Hf O O O O O Hf Hf O O O O Hf O Hf O O O Hf O Hf Hf O Hf O O Hf O O O O Hf Hf Hf O Hf O O O O O Hf O Hf O O O U O O Yb U U O O O U U O O O U O O O O O O O Yb O O O O O O", "tags": "11010011101110000100101101000010011000100000001101111100010111110011101111111111112121212122211211222122222122221212212212121221212111212111122211111111111111111111111111111", "positions_angstrom": [[10.079, 6.797, 11.449], [5.806, 7.609, 9.412], [6.332, 1.3, 5.091], [3.099, 9.911, 12.452], [5.314, 8.679, 8.298], [4.929, 1.329, 5.944], [3.454, 3.143, 15.048], [8.11, 4.777, 10.278], [8.519, 6.685, 14.162], [9.841, 3.925, 6.818], [6.926, 5.747, 10.848], [6.758, 1.272, 13.621], [9.522, 3.586, 13.42], [1.359, 10.039, 5.337], [8.41, 9.022, 7.285], [3.289, 8.158, 5.518], [5.456, 6.79, 6.314], [9.438, 5.698, 10.423], [3.045, 9.826, 7.53], [9.927, 9.384, 6.856], [4.571, 6.654, 9.897], [8.284, 3.799, 7.279], [2.325, 4.127, 12.77], [7.481, 5.45, 13.925], [10.483, 0.13, 5.982], [10.213, 9.722, 10.928], [7.74, 1.018, 5.865], [6.879, 6.454, 7.008], [4.402, 2.863, 6.024], [0.426, 1.409, 6.853], [5.567, 0.898, 12.618], [3.821, 6.833, 6.297], [3.861, 0.31, 5.254], [10.081, 4.295, 17.185], [5.738, 7.494, 12.875], [8.003, 7.577, 6.68], [0.567, 2.962, 7.244], [3.082, 6.84, 7.775], [0.627, 1.801, 10.058], [7.867, 2.301, 6.852], [8.279, 9.181, 8.877], [9.19, 0.723, 5.111], [6.716, 6.516, 8.628], [3.444, 5.372, 5.67], [4.472, 10.071, 8.304], [1.948, 3.514, 6.67], [2.076, 5.473, 16.633], [4.208, 0.097, 9.78], [2.856, 9.693, 5.9], [9.141, 7.118, 12.729], [7.913, 3.578, 11.359], [3.479, 5.81, 9.008], [6.461, 8.534, 10.555], [8.955, 2.678, 12.202], [8.104, 3.951, 8.871], [0.556, 2.949, 8.862], [3.469, 4.04, 6.62], [0.074, 0.287, 9.71], [7.447, 10.14, 6.647], [8.176, 1.436, 12.821], [2.164, 3.101, 14.035], [2.061, 1.506, 10.851], [2.308, 5.465, 11.833], [10.521, 8.143, 10.646], [3.98, 4.497, 8.125], [5.157, 0.792, 7.478], [2.495, 5.258, 10.193], [6.906, 0.715, 9.997], [1.981, 0.558, 12.232], [7.414, 4.981, 6.584], [7.508, 9.762, 10.191], [8.657, 9.769, 11.326], [4.566, 1.627, 20.407], [4.036, 10.234, 20.001], [9.794, 4.152, 19.294], [4.3, 4.08, 19.744], [6.473, 2.744, 14.292], [1.998, 1.605, 13.461], [6.953, 9.842, 17.62], [4.813, 5.448, 14.399], [9.76, 8.008, 20.978], [6.444, 5.446, 19.84], [2.68, 9.634, 24.661], [2.709, 1.967, 17.484], [2.678, 2.95, 23.136], [6.662, 9.11, 15.813], [6.177, 8.199, 23.141], [3.902, 8.339, 13.295], [4.428, 6.796, 22.655], [7.869, 8.39, 19.364], [9.679, 9.63, 24.666], [7.928, 9.318, 22.849], [2.677, 1.574, 24.608], [6.184, 2.825, 21.099], [6.973, 4.062, 16.658], [4.43, 0.285, 24.233], [5.339, 3.89, 15.411], [5.985, 9.33, 19.286], [2.678, 6.825, 24.611], [0.928, 9.318, 22.846], [0.931, 6.797, 22.654], [6.481, 0.322, 20.477], [0.928, 4.068, 22.843], [6.178, 2.951, 23.136], [7.929, 0.284, 24.234], [2.676, 4.383, 24.662], [7.926, 6.798, 22.655], [9.725, 2.722, 21.019], [4.427, 1.547, 22.652], [7.929, 5.534, 24.234], [0.931, 1.546, 22.65], [9.678, 2.95, 23.135], [9.373, 0.343, 20.202], [6.18, 4.379, 24.665], [2.179, 8.209, 17.101], [4.428, 5.534, 24.236], [7.93, 1.546, 22.651], [6.103, 3.81, 18.487], [0.929, 5.534, 24.233], [9.679, 6.821, 24.608], [0.884, 1.515, 20.442], [4.429, 4.068, 22.848], [8.003, 3.123, 19.087], [9.678, 8.2, 23.14], [2.61, 5.387, 21.199], [4.431, 9.32, 22.844], [9.678, 1.57, 24.604], [8.965, 6.082, 18.691], [2.679, 8.201, 23.138], [8.025, 6.67, 20.414], [0.929, 0.285, 24.232], [2.672, 2.244, 20.922], [7.838, 1.767, 20.575], [5.088, 3.903, 11.782], [6.178, 9.628, 24.67], [0.841, 7.783, 19.045], [9.679, 4.381, 24.663], [1.236, 10.288, 19.384], [2.76, 8.864, 19.172], [4.768, 8.95, 15.038], [0.92, 6.489, 20.626], [6.179, 1.568, 24.603], [7.929, 4.068, 22.846], [6.176, 6.82, 24.611], [5.66, 5.583, 12.476], [3.475, 6.51, 12.286], [0.577, 10.246, 12.196], [5.228, 1.599, 10.746], [2.235, 3.664, 17.167], [3.842, 7.433, 16.454], [5.435, 1.994, 18.667], [8.993, 2.078, 15.802], [3.685, 6.821, 18.936], [4.389, 5.868, 20.576], [9.093, 3.842, 15.424], [0.891, 6.14, 12.089], [10.178, 2.373, 11.227], [5.714, 7.105, 16.573], [9.757, 9.235, 19.039], [9.616, 5.958, 15.22], [9.664, 5.394, 20.951], [4.436, 8.954, 17.946], [2.584, 7.978, 20.995], [0.668, 2.659, 18.899], [9.692, 8.546, 17.281], [2.803, 7.479, 14.682], [10.643, 6.498, 17.272], [1.046, 5.234, 19.029], [4.428, 4.224, 17.208], [7.97, 7.951, 14.957], [1.023, 3.415, 15.177], [6.002, 7.814, 20.867], [6.949, 0.19, 14.784]]}, "run_times": ["melt and quench of 2 cells with the learned potential PET-MAD, 64 runs (173 atoms): 2,969 to 5,810 s each on 4 vCPUs (AMD EPYC, Intel Xeon).", "r²SCAN relaxation in VASP, 127 runs (173 atoms): 1,730 to 6,597 s each on 16 vCPUs (AMD EPYC, Intel Xeon).", "HSE06 single point in VASP, 4 runs (173 atoms): 1,782 to 3,195 s each on 16 vCPUs (AMD EPYC, Intel Xeon).", "r²SCAN relaxation in VASP, with no result as it passed its time limit: 24,004 s on 16 vCPUs (Intel Xeon)."]}